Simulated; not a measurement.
{"property": "adsorption energy", "adsorbate": "GaCl3", "adsorbate_name": "gallium trichloride", "adsorbate_formula": "Cl3Ga", "surface": "amorphous SiO₂ with 4.1 OH per nm²", "series": ["Adsorption of compounds of Ga on amorphous SiO₂ with 4.1 OH per nm², changing the ligands", "Adsorption of the compounds MCl3 on amorphous SiO₂ with 4.1 OH per nm², changing the central atom M", "Adsorption of GaCl3 on hydroxylated amorphous oxides, changing the oxide", "Adsorption of GaCl3 on hydroxylated SiO₂, changing its form and face", "Adsorption of GaCl3 on the metals, nitrides and oxides that meet in selective deposition, changing the surface"], "definition": "The energy of the slab with one adsorbate, less those of the relaxed clean slab and the free adsorbate, so that a negative one means binding. It has no zero-point, thermal or spin–orbit term.", "method": "Plane-wave PAW DFT, with a dipole correction and Gaussian smearing of 0.01 eV, extrapolated to none. r²SCAN+rVV10 relaxed the slabs at a cutoff of 570 eV with the Γ point. rev-vdW-DF2, RPBE-D3, HSE06-D3 and ωB97M-V are self-consistent single points on those structures, at 510 eV (570 for ωB97M-V). D3 is the dftd3 library's, with zero damping for RPBE and Becke–Johnson damping for HSE06. The free adsorbate is in a box, at Γ. The DFT code's cutoffs are the middle of a smooth edge, and its single points have its search for lower electronic states. The slab's runs have no spin, and that with the adsorbate was tested for a magnetic state.", "slab": "The slab was cut from a glass that the learned potential PET-MAD-S 1.6 quenched from the melt, and that r²SCAN+rVV10 relaxed to zero stress. Its lower part is held, and the cut bonds there are capped with H or OH. That potential chose which silanols to condense, and annealed the top, and r²SCAN+rVV10 then chose among several forms. Its cell has 60 O, 29 Si and 12 H, and one adsorbate on one side, which is 0.69 per nm².", "search": "The learned potential PET-MAD with D3 and another learned potential proposed poses from 208 starts and 48 further moves. DFT took a few steps in 10 trials, and went on to relax 3. The search was for the whole molecule, and didn't look for its reactions, whose products may lie much lower. Starts were put in contact, so a barrier may lie between the gas and a structure here.", "known_errors": "Against 14 measured energies of small molecules on hydroxylated silica, r²SCAN+rVV10 failed our check. It missed them by 0.51 eV on average (95% of their mean), mostly binding too strongly, and changes between like cases by 0.30 eV (326%). The other methods' errors in the energies were 83% in rev-vdW-DF2, 78% in RPBE-D3, 101% in HSE06-D3 and 93% in ωB97M-V. All but one of those cases set a powder against the best site of a small patch of glass, which has deep hollows and strained Si. They leave out additions across a Si–O bond, by a rule made after the first results. On quartz, the one crystal, r²SCAN+rVV10's error was 5%. None of those adsorbates had Cl or Ga. In 76 adsorptions of molecules on silicon and, less often, its oxide and nitride, mostly weak ones, the mean differences from our values corrected to CCSD(T) were 8% (0.05 eV) for r²SCAN+rVV10, 10% for rev-vdW-DF2, 12% for ωB97M-V, 15% for RPBE-D3 and 17% for HSE06-D3. In 70 random cases, two searches that were at least as thorough as this one differed by over 0.05 eV in five (by up to 1.2 eV, or about 50%), and in a sixth only one of them found a minimum with the molecule whole. So a lower structure is missed in a few per cent or more. In 25 cases, 1.3 to 2 times the area moved the energy by 0.02 eV on average (1%), and 0.19 at most. In 27 cases on nine crystalline faces, a slab half as thick again moved it by 0.01 eV on average (1%) and 0.08 at most, but on rutile TiO₂(110) the thickness moved it by up to 0.3 eV (12%). ", "notes": ["This is one patch of 1.5 nm² of one glass, whose sites differ from each other and from other patches'. It has strained small rings, and hollows about 5 Å deep.", "The energies count from a single molecule, but its vapour can be largely dimers or larger clusters, from which it would bind less strongly.", "The energies here count from a higher, metastable form."], "adsorption_energy_eV": {"r²SCAN+rVV10": -1.38, "rev-vdW-DF2": -1.14, "RPBE-D3": -1.05, "HSE06-D3": -1.35, "ωB97M-V": -1.32}, "agreement": "The 5 functionals agree on the sign. They span 0.33 eV, or 24% of r²SCAN+rVV10's value.", "log10_of_the_desorption_rate_per_s": {"about": "Only an estimate, which takes the binding energy for the barrier. Its prefactor of 1e16 per second is assumed, and could be off by two or three powers of ten. Each 0.1 eV of error in the energy is about another, and r²SCAN+rVV10 mostly binds too strongly, so the true rate is probably higher, and may lie outside the range. A reaction may come first.", "150 °C": {"r²SCAN+rVV10": 0, "range_over_the_functionals": [0, 3]}, "300 °C": {"r²SCAN+rVV10": 4, "range_over_the_functionals": [4, 7]}}, "in_r²SCAN+rVV10": {"geometry": {"about": "A bond here is a distance within 0.4 Å of the sum of two covalent radii, or 0.3 Å with H.", "binding": "Its Ga is bonded to 1 O of the surface. It accepts 1 hydrogen bond.", "bonds_to_the_surface": {"adsorbate Ga (which had bonds to 3 Cl) to surface O (which had bonds to 1 H and 1 Si)": {"ang": [1.99], "bond_index_ICOBI": [0.39]}}, "hydrogen_bonds_ang": [{"surface O–H···Cl": 2.29}], "height_of_its_lowest_Cl_over_the_outermost_O_ang": 1.72, "its_most_changed_bonds_free_and_adsorbed_ang": {"Ga–Cl": [[2.1, 2.191], [2.1, 2.129], [2.1, 2.118]]}, "angles_free_and_adsorbed_deg": {"at its bonded Ga": [[120.0, 120.0, 120.0], [113.2, 113.3, 121.6]]}, "largest_move_in_the_slab_but_for_H_ang": {"O": 0.22}, "shortest_distance_to_its_periodic_images_ang": 8.71}, "parts_of_the_energy_eV": {"straining_the_slab": 0.27, "straining_the_adsorbate": 0.34, "joining_the_two_in_those_shapes": -1.99}, "rVV10's_term_within_the_whole_eV": -0.23, "bader_charges_e": {"net_on_the_adsorbate's_atoms": -0.07, "at_its_closest_bonds_before_and_after": {"adsorbate Ga (which had bonds to 3 Cl)": [1.61, 1.72], "surface O (which had bonds to 1 H and 1 Si)": [-1.49, -1.48]}}, "dipole_of_the_free_adsorbate_debye": 0.0, "shift_of_the_vacuum_level_on_adsorption_eV": 0.68, "vibrations": {"about": "Harmonic and unscaled. The slab is fixed but for atoms bonded to the adsorbate (unless 6.5 or more times as heavy as their partner), so some modes are partly the slab's. The zero-point change is with all of it fixed. The adsorbed list has only modes with over 12% of their kinetic energy on the adsorbate, so it may lack the Ga–O stretching against the surface, in which mostly the slab's lighter atom moves. Modes against the surface are rough, and those under 100 cm⁻¹ aren't listed.", "free_per_cm": [464, 464, 378, 138, 125, 125], "adsorbed_per_cm": [448, 401, 353, 348, 183, 147, 130], "change_of_zero_point_energy_on_adsorption_eV": 0.02}, "other_relaxed_structures": [{"binding": "Its Ga is bonded to 1 O of the surface. It accepts 1 hydrogen bond.", "closest_bonds": ["adsorbate Ga (which had bonds to 3 Cl) to surface O (which had bonds to 1 H and 1 Si), 2.01 Å"], "energy_from_the_same_zero_eV": -1.3}], "structure": {"about": "In Å, from the slab's nearest atom, with z along the outward normal.", "cell_ang": [[12.048, 0.0, 0.0], [-0.184, 12.041, 0.0], [0.0, 0.0, 32.0]], "adsorbate": ["Ga 0.56 -0.45 1.86", "Cl 2.66 0.14 1.72", "Cl 0.28 -2.56 1.94", "Cl -0.60 0.87 3.05"], "nearest_atoms_of_the_slab": ["O 0.00 0.00 0.00", "H 3.64 -1.46 0.40", "H 0.29 0.96 -0.22", "H 1.93 2.09 -0.15", "H 4.40 2.39 0.46", "O 3.89 -2.08 -0.30", "Si 0.05 -1.00 -1.31", "O 3.79 2.50 -0.28", "O -1.13 -2.08 -1.19", "O 1.04 2.21 -0.54", "O 1.41 -1.87 -1.29", "O -0.05 -4.61 -1.21", "H 0.87 -4.40 -1.43"]}}, "orbital_levels_from_the_vacuum_eV": {"about": "A thin slab's edges differ from a thick crystal's, and may be those of either face. An empty level within 1.2 eV of the vacuum is left out.", "r²SCAN+rVV10": {"clean_slab_over_the_whole_zone": {"highest_filled": -8.15, "lowest_empty": -1.94}, "free_adsorbate": {"highest_filled": -8.37, "lowest_empty": -2.71}, "with_the_adsorbate_on_the_mesh": {"highest_filled": -8.2, "lowest_empty": -2.59, "shares_of_those_on_the_adsorbate": [0.98, 0.06]}}, "HSE06": {"clean_slab_over_the_whole_zone": {"highest_filled": -9.09, "lowest_empty": -1.75}, "free_adsorbate": {"highest_filled": -9.06, "lowest_empty": -2.45}, "with_the_adsorbate_on_the_mesh": {"highest_filled": -8.87, "lowest_empty": -2.39, "shares_of_those_on_the_adsorbate": [0.98, 0.06]}}}, "runs_below": "They are those on the slab with its adsorbate, and any that ran out of memory. The references' had like inputs, and are left out with their warnings. The first steps were stopped after six on purpose, which the DFT code can call a failure.", "run_times": ["relaxations with a learned potential, and not DFT (105 atoms): 37 s on one shared H100.", "search for poses with the learned potential PET-MAD-S 1.6.0 and D3 (105 atoms): 965 s on 16 vCPUs (Intel Xeon).", "r²SCAN+rVV10 first steps from several poses in the DFT code, 3 runs (105 atoms): 198 to 337 s each on 8 vCPUs (AMD EPYC, Intel Xeon).", "r²SCAN+rVV10 relaxation, 3 runs (105 atoms): 27 to 185 s each on 8 vCPUs (AMD EPYC).", "r²SCAN+rVV10 forces at displaced structures, for vibrations, in the DFT code (105 atoms): 778 s on 8 vCPUs (AMD EPYC).", "r²SCAN+rVV10 single point, 2 runs (105 atoms): 90 to 172 s each on 8 vCPUs (AMD EPYC).", "rev-vdW-DF2 and RPBE single points (105 atoms): 33 s on 8 vCPUs (AMD EPYC).", "HSE06 single point (105 atoms): 11 s on one H200.", "ωB97M-V single point (105 atoms): 17 s on one H200."]}